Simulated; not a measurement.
{"formula": "SbN2F5", "space_group": "Immm", "property": "refractive index and optical absorption", "method": {"name": "r²SCAN+rVV10 by independent particles, moved to HSE06's gap, without excitons, local fields, phonons or spin–orbit coupling", "program": "dft", "known_error": "In our tests on 54 crystals with direct gaps over 1.2 eV, it missed the refractive index measured below the gap by 3% on average, while Abbe numbers were about a quarter too high, and absorption near the edge was often only half the measured."}, "notes": ["Local fields would lower the index and the absorption most for light polarised perpendicular to its chains. If p, d or f levels of Sb form a band edge, spin–orbit coupling mixes them, which can brighten a weak or forbidden transition, though not one that parity forbids, and can shrink the spread between polarisations.", "The onsets rest on HSE06's gap, which is too narrow in such halides, and leave out excitons, which lower a real edge and so take back part of that error. In our tests on five, that gap lay from 1.5 eV under the measured edge of absorption to 0.3 above it.", "The remaining notes are on the crystal's structure and ground state.", "The gap of a halide in r²SCAN+rVV10 is typically 25 to 35% too narrow, by our tests."], "caution": "The crystal's structure or ground state is in some doubt; see the notes after the results.", "values": {"refractive_index_at_long_wavelengths": 1.42, "electronic_permittivity": 2.02, "refractive_index_at_589_nm": 1.43, "refractive_index_at_589_nm_by_polarisation": {"along a": 1.38, "along b": 1.49, "along c": 1.41}, "birefringence_at_long_wavelengths": 0.101, "birefringence_at_589_nm": 0.105, "abbe_number": 71, "onset_of_direct_absorption_at_1_per_μm_eV": 6.89, "onset_above_band_gap_eV": 0.38, "onset_of_direct_absorption_at_10_per_μm_eV": 7.56, "direct_absorption_at_589_nm_per_μm": 0, "efficiency_of_an_ideal_solar_cell_0.5_μm_thick_by_direct_absorption_percent": 0.0}, "structure": {"cell": {"a": 4.052, "b": 7.412, "c": 8.667}, "sites": [["Sb", "2a", 0, 0, 0], ["N", "4h", 0, 0.0738, 0.5], ["F", "2b", 0, 0.5, 0.5], ["F", "8l", 0, 0.1759, 0.1521]], "relaxed_in": "r²SCAN+rVV10", "starting_structure": "a calculated one from the Alexandria database"}, "ground_state": {"method": "r²SCAN+rVV10", "program": "dft", "energy_above_hull_meV_per_atom": 21, "magnetic_order": "none"}, "notes_on_the_results": {"notes": ["Every transition is moved up by 1.50 eV, which makes the least direct gap 6.72 eV, as in HSE06. The band gap in HSE06 is 6.51 eV, and without phonons nothing is absorbed between the two.", "The transition across r²SCAN+rVV10's least direct gap, at Γ, is forbidden or nearly so: its Kane energy 2|p|²/m is under 0.01 eV. The first transition at that point whose mean Kane energy is 1 eV or more lies 0.79 eV higher.", "Some polarisation reaches 1 per μm at 6.88 eV, and at 7.02 eV all of them do, a spread of 0.14 eV. By axis, it is first reached at 7.02 eV along a, 6.88 eV along b and 6.92 eV along c.", "Up to 14 eV, the mean ε₂, smoothed, has peaks of 0.78 at 8.1 eV, 0.96 at 9.3 eV, 2.6 at 11.3 eV and 4.1 at 12.0 eV.", "The remaining notes are on the crystal's structure and ground state.", "The crystal's relaxation began in space group C2/m with 8 atoms in the primitive cell, and ended within 0.03 Å of the higher symmetry of space group Immm.", "Learned potentials relaxed some other structures of this formula and put them higher, and DFT didn't calculate them, so one may still be lower."]}, "run_times": {"this_property": ["HSE06 single point with band energies (8 atoms, 45 k-points, bands at 5 k-points): 11 s on 16 vCPUs (AMD EPYC).", "r²SCAN+rVV10 single point with independent-particle optics, 2 runs (8 atoms, 144 k-points): 14 s (1 k-point for the optics, 17 empty bands) and 93 s (28 empty bands) on 4 vCPUs (AMD EPYC).", "Together these used 10 vCPU-minutes."]}}